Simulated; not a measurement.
{"formula": "RbSb2(C2O4)F5", "space_group": "P2_12_12_1", "property": "Mössbauer parameters", "of": {"nucleus": "121Sb"}, "method": {"name": "r²SCAN", "program": "dft", "known_error": "In our tests its isomer shifts missed 16 measured ones by 0.5 mm/s on average, and its quadrupole couplings missed 83 measured ones of various elements, three of them Sb's, by 10% in the median."}, "notes": ["The parameters are for atoms at rest. Velocities are for the γ ray of 37.13 keV. The coupling is eQVzz, for the ground level's tabulated quadrupole moment Q of −543 mb (Stone, IAEA, INDC(NDS)-0833, 2021). A site's number counts its element's sites in the structure's order.", "The isomer shift is against InSb, from the density at the nucleus by a straight line that is fitted to the measured shifts of 16 sites. In our tests that line put InSb itself at +0.47 mm/s, and not at zero. How well it ranks similar crystals hasn't been tested.", "Spin–orbit coupling is left out, which can move the gradients at and beside Sb. In our tests it moved some heavy elements' by next to nothing, and Bi's in Bi₂Se₃ by over half.", "The remaining notes are on the crystal's structure and ground state.", "The gap in r²SCAN is typically 20 to 30% too narrow, by our tests."], "structure": {"cell": {"a": 5.924, "b": 6.676, "c": 22.686}, "sites": [["Rb", "4a", 0.0189, 0.0059, 0.4953], ["Sb", "4a", 0.0125, 0.9892, 0.1146], ["Sb", "4a", 0.0314, 0.0483, 0.8591], ["C", "4a", 0.1798, 0.9451, 0.7355], ["C", "4a", 0.1851, 0.869, 0.2549], ["O", "4a", 0.0585, 0.7833, 0.221], ["O", "4a", 0.0567, 0.8662, 0.7744], ["O", "4a", 0.1974, 0.8856, 0.6835], ["O", "4a", 0.2182, 0.8165, 0.3094], ["F", "4a", 0.0686, 0.4244, 0.4696], ["F", "4a", 0.1791, 0.2314, 0.9189], ["F", "4a", 0.183, 0.2045, 0.0751], ["F", "4a", 0.2549, 0.8554, 0.8888], ["F", "4a", 0.2608, 0.8043, 0.0973]], "relaxed_in": "r²SCAN", "starting_structure": "a calculated one from the Materials Project"}, "values": {"sites": {"Sb1": {"isomer_shift_mm_per_s": -6.93, "quadrupole_coupling_mm_per_s": 14.91, "Vzz_1e21_V_per_m2": -34.0, "asymmetry": 0.08, "Vzz_axis": "at 45° to its shortest bond (to F)"}, "Sb2": {"isomer_shift_mm_per_s": -6.36, "quadrupole_coupling_mm_per_s": 14.13, "Vzz_1e21_V_per_m2": -32.2, "asymmetry": 0.25, "Vzz_axis": "at 53° to its shortest bond (to F)"}}, "mean_isomer_shift_mm_per_s": -6.65}, "ground_state": {"method": "r²SCAN", "program": "dft", "energy_above_hull_meV_per_atom": 36, "magnetic_order": "none"}, "notes_on_the_results": {"notes": ["By Löwdin's projections, Sb1's valence shell holds 1.78 s and 1.51 p electrons, of which the p orbital along the axis of Vzz holds 0.65 electrons, and the two across it 0.43 each on average; Sb2's valence shell holds 1.78 s and 1.57 p electrons, of which the p orbital along the axis of Vzz holds 0.70 electrons, and the two across it 0.44 each on average. These counts move charge from anions to cations, so they compare only between sites with like neighbours, and to about 0.03 electron. In our tests such counts followed large changes of a gradient, but not always those of about 10%. In a few test crystals an s electron was worth about −19 mm/s of shift, and a p electron +1."]}, "run_times": {"this_property": ["r²SCAN single point with electric field gradients (56 atoms, 50 k-points): 66 s on 16 vCPUs (AMD EPYC).", "r²SCAN single point (56 atoms, 50 k-points): 70 s on 16 vCPUs (AMD EPYC).", "Together these used 36 vCPU-minutes."]}}